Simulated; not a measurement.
{"formula": "TbMnSi", "space_group": "P4/nmm", "property": "surface energy and work function", "of": {"face": "(1 0 2)", "termination": "Si, with Tb at 0.66 Å and Mn at 1.18 Å beneath it as cut"}, "method": {"name": "r²SCAN on a slab", "program": "our DFT code", "known_error": "In our r²SCAN tests on four faces of Fe and Ni, work functions were 0.25 to 1.0 eV too low, and Fe's mean surface energy matched measurement; other magnets' are untested."}, "notes": ["The slab was started in the crystal's magnetic order, and no other was tried at the face.", "The surface stress is rough: in our test on one face of a metal, it went from 0.8 to 1.9 N/m with the mesh and the thickness.", "The moments are sizes, for each element's outermost atoms, however deep those lie. Each is within a sphere whose radius is about 0.4 of its atom's shortest bond, so a change in that bond at the face changes the value by that alone.", "The cut isn't flat, but goes round some atoms.", "The slab is bare and stoichiometric. A learned potential (PET-OMat) chose its cut and starting positions, from which r²SCAN relaxed it. A reconstruction may have been missed, and no other thickness was tried.", "The remaining notes are on the crystal's structure and ground state.", "Tb is calculated as trivalent, with its 4f electrons held in the core, so their moment and levels are left out. Its PAW file is pslibrary's, regenerated with an added f projector that was set by agreement with VASP.", "r²SCAN can give a metal moments that are too large, or that the real one lacks, and can choose the wrong order.", "r²SCAN's large moments on Mn made several metals' volumes over 5% too large in our tests."], "values": {"surface_energy_J_per_m2": 1.69, "work_function_eV": 3.8, "tensile_surface_stress_averaged_over_directions_N_per_m": 0.6, "outer_atoms_move_out_from_slab_middle_A": {"Si": -0.21}, "moment_within_spheres_of_topmost_atoms_μB": {"Mn": 3.66}, "their_moment_within_spheres_in_the_crystal_μB": {"Mn": 3.6}}, "structure": {"origin_choice": 2, "cell": {"a": 4.027, "c": 7.17}, "sites": [["Tb", "2c", 0.25, 0.25, 0.3464], ["Mn", "2a", 0.75, 0.25, 0], ["Si", "2c", 0.25, 0.25, 0.7804]], "relaxed_in": "r²SCAN", "starting_structure": "a measured one from the Crystallography Open Database", "slab": {"atoms": 24, "thickness_A": 10.7, "surface_cell": {"a": 4.03, "b": 10.78, "gamma": 90.0}}}, "ground_state": {"method": "r²SCAN", "program": "our DFT code", "energy_above_hull_meV_per_atom": 0, "magnetic_order_without_4f_moments": "antiferromagnetic"}, "notes_on_the_results": {"notes": ["The cut breaks 18.4 Tb–Si (2.99 to 3.11 Å), 13.8 Tb–Tb (3.60 Å), 4.6 Mn–Mn (2.85 Å), 4.6 Mn–Si (2.56 Å) and 4.6 Tb–Mn (3.20 Å) bonds per nm², for the two new faces together."]}, "run_times": {"this_property": ["The learned potential PET-OMat, first guess at the structure, which DFT may not use (6 atoms): 9 s on 4 vCPUs (AMD EPYC).", "The learned potential PET-OMat, screening and relaxations of candidate slabs, 3 runs (at most 96 atoms): from 29 s (1 face) to 87 s (12 faces) on 16 vCPUs, summing to 2.7 min.", "Our DFT code, r²SCAN relaxation in a fixed cell, 3 runs (spin-polarised, cell with vacuum): from 28 s (12 atoms, 81 k-points, 5 steps) to 3.1 min (30 atoms, 27 k-points, 6 steps) on 16 vCPUs (AMD EPYC), summing to 5.5 min.", "Our DFT code, r²SCAN single point, 6 runs (spin-polarised): from 22 s (12 atoms, 196 k-points, cell with vacuum) to 4.2 min (30 atoms, 56 k-points, cell with vacuum) on 16 vCPUs (AMD EPYC), summing to 10 min.", "Together these used 4.9 vCPU-hours.", "These runs were for 3 cuts of its faces together."]}}